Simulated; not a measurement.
{"formula": "Y3IrAl3Si2", "space_group": "P-62m", "property": "orbital make-up of the electronic states", "method": {"name": "r²SCAN, with Löwdin's projections of the states", "program": "our DFT code", "known_error": "In our tests on 61 crystals, our DFT code and VASP agreed within 0.05 eV on a centre and 1 point on a share nine times in ten, but another choice of orbitals often changes a share by 10 to 60% of itself, and typically moves a centre by 0.1 eV, or by 0.3 for an early metal's d and 0.7 for a metal's p."}, "notes": ["Our DFT code projects the states on free atoms' orbitals, made orthogonal by Löwdin's method, and our own script averages over energy, so counts and shares are approximate.", "A shell's centre is the mean energy of the middle 80% of its filled states, over all its element's atoms, and its marks are the means around their 10% and 90% points. Its count includes its share of the bonds, so a formally empty shell has one too.", "Energies are from the Fermi level, and states are counted down to −12 eV, or −17 for Y 4d, Al 3p and Si 3p. A shell may have gaps between its marks, so its centre is a mean and needn't be a level. Weight in a distant band can pull a mark far out, and the centre too.", "Densities of states are of both spins, and are converged to about 5%, except beside narrow peaks and in dips. Those at the Fermi level are averaged over about 0.1 eV, so beside a steep edge they take in its tail.", "The rest of the states lies in shells that aren't named, such as most elements' outer s, or in no orbital, as between the atoms. Most metals' empty p shells aren't projected on, so their neighbours' counts and shares take in part of that weight.", "The d shell of Y is wide enough to take in part of the neighbours' states, so its weight in the filled states and at the Fermi level can be too high.", "These states are calculated without spin–orbit coupling, which would split Ir 5d."], "values": {"filled_shells": {"Y 4d": {"electrons_per_atom": 2.2, "centre_eV": -2.83, "lower_mark_eV": -7.0, "upper_mark_eV": -0.6}, "Ir 5d": {"electrons_per_atom": 8.1, "centre_eV": -3.21, "lower_mark_eV": -4.8, "upper_mark_eV": -1.8}, "Al 3p": {"electrons_per_atom": 2.2, "centre_eV": -3.75, "lower_mark_eV": -8.1, "upper_mark_eV": -1.0}, "Si 3p": {"electrons_per_atom": 3.1, "centre_eV": -3.01, "lower_mark_eV": -5.7, "upper_mark_eV": -1.5}}, "states_at_the_fermi_level_per_eV_per_atom": 0.24, "mean_states_per_eV_per_atom_in_ranges_from_the_fermi_level": {"−1.5 to 0 eV": 0.36, "−0.3 to 0 eV": 0.21, "0 to 0.3 eV": 0.28, "0 to 1.5 eV": 0.5}, "shares_at_the_fermi_level_percent": {"Y 4d": 57, "Al 3p": 18, "Ir 5d": 10, "Si 3p": 7, "the rest": 8}, "states_at_the_fermi_level_per_eV_per_atom_of_its_element": {"Y 4d": 0.42, "Ir 5d": 0.21, "Al 3p": 0.13, "Si 3p": 0.076}}, "structure": {"cell": {"a": 6.898, "c": 4.221}, "sites": [["Y", "3f", 0.417, 0, 0], ["Ir", "1a", 0, 0, 0], ["Al", "3g", 0.7695, 0, 0.5], ["Si", "2d", "1/3", "2/3", 0.5]], "relaxed_in": "r²SCAN", "starting_structure": "a calculated one from the Open Quantum Materials Database"}, "ground_state": {"method": "r²SCAN", "program": "our DFT code", "energy_above_hull_meV_per_atom": 0, "magnetic_order": "none"}, "notes_on_the_results": {"notes": ["Within 1.5 eV of the Fermi level the density of states, per eV and atom and averaged over about 0.1 eV, is highest (0.90) at +1.25 eV. Within 1.5 eV of the Fermi level it is lowest (0.20) at −0.25 eV."]}, "run_times": {"this_property": ["Our DFT code, r²SCAN single point with density of states (9 atoms, 324 k-points, 1,936-point k-mesh for the density of states): 19 s on 16 vCPUs (AMD EPYC)."]}}